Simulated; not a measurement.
{"formula": "TlCl", "space_group": "Pm-3m", "property": "formation and cohesive energy", "units": {"formation energy": "eV per atom", "cohesive energy": "eV per atom"}, "notes": ["These energies are for 0 K, without zero-point motion, and without spin–orbit coupling unless their method names it.", "The starting structure is a measured one from the Crystallography Open Database, with 2 atoms in the primitive cell.", "A method without structure_from relaxed the crystal itself. Its time sums all of its runs on this crystal, with any search of magnetic orders. A method with structure_from starts from that ground state, whose runs its time leaves out, and so does one with relaxed_again_from, which then relaxes the crystal by its own method. Runs on elements and free atoms, which many crystals share, are mostly left out too. Machines differ, so like runs' times can differ severalfold. K-points are counted before symmetry."], "caution": "Some of these results are doubtful; see the notes after them.", "calculated": {"learned potentials": [{"method": "MACE-MPA-0 (a learned potential that was trained on PBE), at its own relaxed structure and not DFT's", "program": "UPET 0.3.1; MACE 0.3.16; ASE 3.30", "values": {"formation energy": -0.975}, "vCPU_hours": 0.21, "longest_run": "The learned potentials MACE-MPA-0, PET-MAD, PET-OMat and PET-OMATPES, relaxation in each (11 atoms): 40 s on 4 vCPUs (AMD EPYC)", "time_is_shared_with": ["PET-MAD", "PET-OMATPES", "PET-OMat"]}, {"method": "PET-MAD (a learned potential that was trained on r²SCAN), at its own relaxed structure and not DFT's", "program": "UPET 0.3.1; MACE 0.3.16; ASE 3.30", "values": {"formation energy": -1.198}, "vCPU_hours": 0.21, "longest_run": "The learned potentials MACE-MPA-0, PET-MAD, PET-OMat and PET-OMATPES, relaxation in each (11 atoms): 40 s on 4 vCPUs (AMD EPYC)", "time_is_shared_with": ["PET-OMATPES", "PET-OMat", "MACE-MPA-0"]}, {"method": "PET-OMat (a learned potential that was trained on PBE), at its own relaxed structure and not DFT's", "program": "UPET 0.3.1; MACE 0.3.16; ASE 3.30", "values": {"formation energy": -0.981}, "vCPU_hours": 0.21, "longest_run": "The learned potentials MACE-MPA-0, PET-MAD, PET-OMat and PET-OMATPES, relaxation in each (11 atoms): 40 s on 4 vCPUs (AMD EPYC)", "time_is_shared_with": ["PET-MAD", "PET-OMATPES", "MACE-MPA-0"]}, {"method": "PET-OMATPES (a learned potential that was trained on r²SCAN), at its own relaxed structure and not DFT's", "program": "UPET 0.3.1; MACE 0.3.16; ASE 3.30", "values": {"formation energy": -1.172}, "vCPU_hours": 0.21, "longest_run": "The learned potentials MACE-MPA-0, PET-MAD, PET-OMat and PET-OMATPES, relaxation in each (11 atoms): 40 s on 4 vCPUs (AMD EPYC)", "time_is_shared_with": ["PET-MAD", "PET-OMat", "MACE-MPA-0"]}], "the local density approximation": [{"method": "LDA", "program": "our DFT code", "notes": ["Its PAW files were made for PBE, and in tests two programs' LDA formation energies typically differed by 0.01 eV per atom, and by 0.02 in oxides."], "values": {"formation energy": -1.049}, "vCPU_hours": 0.023, "longest_run": "Our DFT code, LDA relaxation (2 atoms, 256 k-points, 5 steps): 2 s on 4 vCPUs (Intel Xeon)"}], "GGAs": [{"method": "BLYP", "program": "our DFT code", "values": {"formation energy": -1.067}, "vCPU_hours": 0.024, "longest_run": "Our DFT code, BLYP relaxation (2 atoms, 256 k-points, 8 steps): 3 s on 4 vCPUs (Intel Xeon)"}, {"method": "PBE", "program": "VASP 6.6.1", "values": {"formation energy": -1.0}}, {"method": "PBE", "program": "our DFT code", "values": {"formation energy": -1.007}, "vCPU_hours": 0.024, "longest_run": "Our DFT code, PBE relaxation (2 atoms, 686 k-points, 3 steps): 3 s on 4 vCPUs (Intel Xeon)"}, {"method": "PBEsol", "program": "our DFT code", "values": {"formation energy": -0.969}, "vCPU_hours": 0.024, "longest_run": "Our DFT code, PBEsol single point (2 atoms, 256 k-points, spin-polarised): 2 s on 4 vCPUs (Intel Xeon)"}, {"method": "PBEsol", "program": "VASP 6.6.1", "values": {"formation energy": -0.963}}, {"method": "revPBE", "program": "our DFT code", "values": {"formation energy": -0.972}, "vCPU_hours": 0.026, "longest_run": "Our DFT code, revPBE relaxation (2 atoms, 256 k-points, 8 steps): 4 s on 4 vCPUs (Intel Xeon)"}, {"method": "RPBE", "program": "our DFT code", "values": {"formation energy": -1.0}, "vCPU_hours": 0.027, "longest_run": "Our DFT code, RPBE relaxation (2 atoms, 256 k-points, 8 steps): 4 s on 4 vCPUs (Intel Xeon)"}], "GGAs with dispersion forces": [{"method": "BEEF-vdW", "program": "VASP 6.6.1", "values": {"formation energy": -1.149}}, {"method": "optB86b-vdW", "program": "VASP 6.6.1", "values": {"formation energy": -1.136}}, {"method": "optB88-vdW", "program": "VASP 6.6.1", "values": {"formation energy": -1.185}}, {"method": "PBE+D3", "program": "our DFT code", "caution": "Some of these results are doubtful; see the notes after them.", "values": {"formation energy": -1.106}, "vCPU_hours": 0.027, "longest_run": "Our DFT code, PBE+D3 relaxation (2 atoms, 256 k-points, 8 steps): 3 s on 4 vCPUs (Intel Xeon)"}, {"method": "rev-vdW-DF2", "program": "VASP 6.6.1", "values": {"formation energy": -1.114}}, {"method": "rVV10", "program": "VASP 6.6.1", "values": {"formation energy": -1.158}}, {"method": "vdW-DF-cx", "program": "VASP 6.6.1", "values": {"formation energy": -1.078}}, {"method": "vdW-DF2", "program": "VASP 6.6.1", "values": {"formation energy": -1.273}}, {"method": "vdW-DF3-opt2", "program": "VASP 6.6.1", "values": {"formation energy": -1.127}}, {"method": "BEEF-vdW, with its ensemble's spread", "program": "VASP 6.6.1", "relaxed_again_from": "r²SCAN+rVV10", "uncertainty_of_the_calculation": {"formation energy": 0.17}, "values": {"formation energy": -1.149}}], "meta-GGAs": [{"method": "LAK", "program": "VASP 6.6.1", "values": {"formation energy": -1.371}}, {"method": "MS2", "program": "VASP 6.6.1", "values": {"formation energy": -0.975}}, {"method": "revTPSS", "program": "VASP 6.6.1", "notes": ["In our tests this functional took one or more elements, which it isn't run on, to energies that seem too low by over 0.1 eV per atom. A compound could do the same."], "values": {"formation energy": -0.966}}, {"method": "r²SCAN", "program": "our DFT code", "values": {"formation energy": -1.176, "cohesive energy": 2.87}, "vCPU_hours": 0.028, "longest_run": "Our DFT code, r²SCAN relaxation (2 atoms, 686 k-points, 3 steps): 3 s on 4 vCPUs (AMD EPYC)"}, {"method": "r²SCAN", "program": "VASP 6.6.1", "values": {"formation energy": -1.172, "cohesive energy": 2.85}}, {"method": "r²SCAN", "program": "ABINIT 10.8.3", "values": {"formation energy": -1.183}}, {"method": "r²SCAN+D3", "program": "our DFT code", "caution": "Some of these results are doubtful; see the notes after them.", "values": {"formation energy": -1.214}, "vCPU_hours": 0.029, "longest_run": "Our DFT code, r²SCAN+D3 relaxation (2 atoms, 256 k-points, 6 steps): 3 s on 4 vCPUs (Intel Xeon)"}, {"method": "r²SCAN+D4", "program": "our DFT code", "values": {"formation energy": -1.226}, "vCPU_hours": 0.028, "longest_run": "Our DFT code, r²SCAN+D4 relaxation (2 atoms, 256 k-points, 5 steps): 3 s on 4 vCPUs (Intel Xeon)"}, {"method": "r²SCAN+rVV10", "program": "our DFT code", "values": {"formation energy": -1.214, "cohesive energy": 3.05}, "vCPU_hours": 0.059, "longest_run": "Our DFT code, r²SCAN+rVV10 relaxation (2 atoms, 686 k-points, 3 steps): 11 s on 4 vCPUs (Intel Xeon)"}, {"method": "r²SCAN-L", "program": "VASP 6.6.1", "notes": ["In our tests this functional took one or more elements, which it isn't run on, to energies that seem too low by over 0.1 eV per atom. A compound could do the same."], "values": {"formation energy": -1.188}}, {"method": "SCAN", "program": "VASP 6.6.1", "values": {"formation energy": -1.136}}, {"method": "r²SCAN+rVV10, corrected for spin–orbit coupling", "program": "our DFT code", "structure_from": "r²SCAN+rVV10", "spin_orbit_shift_from": {"formation energy": "r²SCAN+rVV10+SOC in our DFT code", "cohesive energy": "r²SCAN+rVV10+SOC in our DFT code"}, "values": {"formation energy": -1.125}, "vCPU_hours": 0.016, "longest_run": "Our DFT code, r²SCAN+rVV10+SOC single point with band energies (2 atoms, 108 k-points, with a search for the band edges over many further k-points): 8 s on 4 vCPUs (Intel Xeon)"}, {"method": "r²SCAN, corrected for spin–orbit coupling", "program": "our DFT code", "structure_from": "r²SCAN", "spin_orbit_shift_from": {"formation energy": "r²SCAN+SOC in our DFT code", "cohesive energy": "r²SCAN+SOC in our DFT code"}, "values": {"formation energy": -1.086}, "vCPU_hours": 0.0078, "longest_run": "Our DFT code, r²SCAN+SOC single point with band energies (2 atoms, 5×5×5 k-mesh, with a search for the band edges over many further k-points): 5 s on 4 vCPUs (Intel Xeon)"}], "hybrid functionals": [{"method": "B3LYP", "program": "our DFT code", "values": {"formation energy": -1.132}, "vCPU_hours": 0.14, "longest_run": "Our DFT code, B3LYP single point with band energies (2 atoms, 128 k-points, bands at 1 k-point): 14 s on 16 vCPUs (Intel Xeon)"}, {"method": "HSE06", "program": "our DFT code", "values": {"formation energy": -1.034}, "vCPU_hours": 0.1, "longest_run": "Our DFT code, HSE06 relaxation (2 atoms, 5×5×5 k-mesh, 4 steps): 11 s on 16 vCPUs (Intel Xeon)"}, {"method": "HSE06", "program": "VASP 6.6.1", "values": {"formation energy": -1.033}}, {"method": "HSE06+D3", "program": "our DFT code", "caution": "Some of these results are doubtful; see the notes after them.", "values": {"formation energy": -1.095}, "vCPU_hours": 0.13, "longest_run": "Our DFT code, r²SCAN+rVV10 relaxation (2 atoms, 686 k-points, 3 steps): 11 s on 4 vCPUs (Intel Xeon)"}, {"method": "HSEsol", "program": "our DFT code", "values": {"formation energy": -1.006}, "vCPU_hours": 0.37, "longest_run": "Our DFT code, HSEsol relaxation (2 atoms, 5×5×5 k-mesh, 5 steps): 59 s on 16 vCPUs (AMD EPYC)"}, {"method": "PBE0", "program": "our DFT code", "values": {"formation energy": -1.055}, "vCPU_hours": 0.094, "longest_run": "Our DFT code, PBE0 relaxation (2 atoms, 5×5×5 k-mesh, 4 steps): 11 s on 16 vCPUs (Intel Xeon)"}, {"method": "r²SCAN0", "program": "our DFT code", "values": {"formation energy": -1.19}, "vCPU_hours": 0.17, "longest_run": "Our DFT code, r²SCAN0 single point with band energies (2 atoms, 256 k-points, bands at 1 k-point): 22 s on 16 vCPUs (Intel Xeon)"}, {"method": "r²SCANh", "program": "our DFT code", "values": {"formation energy": -1.181}, "vCPU_hours": 0.087, "longest_run": "Our DFT code, r²SCANh single point with band energies (2 atoms, 256 k-points, bands at 1 k-point): 7 s on 16 vCPUs (Intel Xeon)"}, {"method": "HSE06, corrected for spin–orbit coupling", "program": "our DFT code", "structure_from": "HSE06", "spin_orbit_shift_from": {"formation energy": "r²SCAN+SOC in our DFT code"}, "values": {"formation energy": -0.943}, "vCPU_hours": 0.044, "longest_run": "Our DFT code, HSE06+SOC single point with band energies (2 atoms, 54 k-points, bands at 1 k-point): 8 s on 16 vCPUs (Intel Xeon)"}], "the RPA": [{"method": "RPA", "program": "VASP 6.6.1", "structure_from": "r²SCAN+rVV10", "uncertainty_of_the_calculation": {"formation energy": 0.03, "cohesive energy": 0.06}, "notes": ["The RPA's orbitals, r²SCAN's and not PBEsol's, were chosen here partly because they matched measured energies and volumes slightly better, in tests that may have included this crystal."], "values": {"formation energy": -1.16, "cohesive energy": 2.85}}], "quantum Monte Carlo and coupled clusters": [{"method": "AFQMC", "program": "Our DFT code; VASP 6.6.1", "structure_from": "r²SCAN+rVV10", "uncertainty_of_the_calculation": {"cohesive energy": 0.07}, "notes": ["Our DFT code calculated the energy by auxiliary-field quantum Monte Carlo (AFQMC) for the structure that r²SCAN+rVV10 relaxed, in a supercell of 4 atoms at one k-point, with a basis made from PBEsol's orbitals. VASP carried it to the infinite crystal by the random-phase approximation (RPA) on Hartree–Fock orbitals."], "values": {"cohesive energy": 3.01}}]}, "without_a_value": [{"methods": ["AM05 in VASP"], "why": "It ran, and gave no value of this that we count. Its report says: Elemental Cl couldn't be calculated in AM05, so there is no formation energy."}, {"methods": ["OFR2 in VASP"], "why": "Our set-up doesn't run it."}, {"methods": ["diffusion Monte Carlo on cohesion"], "why": "Our set-up doesn't run it: This tool has no energy for a free atom of Tl."}], "notes_on_the_results": {"notes_on_several_methods": [{"methods": ["PBE+D3", "revPBE+D3", "r²SCAN+D3", "HSE06+D3"], "note": "D3's coefficients change steeply with this crystal's size, which may have given it a false cell, energy, modulus or magnetic order."}]}}